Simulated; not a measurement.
{"formula": "Ce4SiBr6", "space_group": "Pbam", "property": "relaxed structure and formation energy", "method": {"name": "r²SCAN+U (U = 1 eV on Ce)", "program": "dft", "known_error": "On oxides and halides of Ce and uranium in our tests, it missed measured formation enthalpies by 0.04 eV per atom on average."}, "notes": ["A learned potential took the relaxation's first steps, and DFT finished it. No distortion of lower symmetry was looked for, except any that an order of spins or orbitals brings, so the crystal may be unstable against one.", "The hull is built from a list of measured and predicted phases of these elements, in the same method. Most of those were relaxed by a learned potential and then loosely by DFT, which in a few left the potential's cell as it was.", "The energies of the metals with a U, and of O₂, F₂ and Cl₂, each have a shift that is fitted to measured formation enthalpies.", "The states at the Fermi level are averaged over about 0.1 eV.", "A label such as Ce1 counts that element's sites, in the structure's order.", "Our list of phases has no other structure of this formula, so none was compared.", "The electrons with a U may settle in several states, and this is the lowest that a search found in this cell. The moment on Ce is the spin alone, without the orbital moment, which opposes the spin and is usually larger.", "r²SCAN+U can choose the wrong magnetic order, or give one to a crystal that really has none."], "caution": "Some of these results are doubtful; see the notes after them.", "structure": {"cell": {"a": 13.811, "b": 14.631, "c": 4.298}, "sites": [["Ce", "4g", 0.1195, 0.1614, 0], ["Ce", "4h", 0.1198, 0.9207, 0.5], ["Si", "2a", 0, 0, 0], ["Br", "4g", 0.2457, 0.3359, 0], ["Br", "4h", -0.0014, 0.7449, 0.5], ["Br", "4h", 0.2468, 0.5889, 0.5]], "relaxed_in": "r²SCAN+U (U = 1 eV on Ce)", "before_relaxation": {"source": "a guess, made by putting other elements into another crystal's structure, and relaxing or resizing it with learned potentials", "space_group": "Pbam", "cell": {"a": 13.813, "b": 14.681, "c": 4.294}, "sites": [["Ce", "4g", 0.1189, 0.1627, 0], ["Ce", "4h", 0.1215, 0.9216, 0.5], ["Si", "2a", 0, 0, 0], ["Br", "4g", 0.2431, 0.3376, 0], ["Br", "4h", 0.0016, 0.7466, 0.5], ["Br", "4h", 0.2474, 0.5906, 0.5]]}}, "values": {"formation_energy_eV_per_atom": -1.901, "energy_above_hull_meV_per_atom": 0, "band_gap_eV": 0.0, "states_at_fermi_level_per_eV_per_atom": 0.31, "unenhanced_sommerfeld_coefficient_mJ_per_K2_per_mol_of_atoms": 0.72, "density_g_per_cm3": 4.08, "volume_Å3_per_atom": 39.48, "magnetic_order": "antiferromagnetic", "kind_of_order_is_decided_in_this_method": true, "net_moment_μB_per_formula_unit": 0.0, "dimensions_of_bonding": 3, "is_polar": false, "nearest_neighbours_Å": {"Ce–Si": 2.88, "Ce–Br": 3.03}, "neighbours": {"Ce1": "1 Si at 2.88 Å and 5 Br (4 at 3.03 and 1 at 3.09 Å)", "Ce2": "2 Si at 2.95 Å and 4 Br (2 at 3.07 and 2 at 3.10 Å)", "Si": "6 Ce (2 at 2.88 and 4 at 2.95 Å) [octahedron, angles 86 to 94°]", "Br1": "3 Ce (1 at 3.09 and 2 at 3.10 Å)", "Br2": "3 Ce (2 at 3.03 and 1 at 3.07 Å)", "Br3": "3 Ce (2 at 3.03 and 1 at 3.07 Å)"}, "lowest_mixture_of_other_formulas": [{"formula": "Ce2Br5", "space_group": "P2_1/m", "share_of_atoms": 0.424, "formation_energy_eV_per_atom": -2.192, "structure_is_from": "the Materials Project"}, {"formula": "Ce3SiBr3", "space_group": "I4_132", "share_of_atoms": 0.424, "formation_energy_eV_per_atom": -1.692, "structure_is_by_analogy": true}, {"formula": "Ce2SiBr2", "space_group": "R-3m", "share_of_atoms": 0.151, "formation_energy_eV_per_atom": -1.631, "structure_is_from": "OQMD"}], "energy_above_that_mixture_meV_per_atom": -6}, "notes_on_the_results": {"notes": ["Through its 5 Br, Ce1 shares edges with 2 Ce, and corners with 6 Ce (Ce–Br–Ce 85 to 132°). Through its 4 Br, Ce2 shares corners with 8 Ce (Ce–Br–Ce 85 to 132°). That count leaves out Si.", "The formation energy is relative to Ce's fitted energy, diamond Si and solid Br₂.", "The relaxed crystal is itself among the listed phases, one built by analogy with a form of Gd₄SiBr₆.", "In its magnetic order, a distortion shifts atoms by up to 0.02 Å, which is averaged out in the structure that is given.", "Occupations of the f shells' natural orbitals, out of 1 for each spin, with U = 1 eV on Ce: Ce1, majority 0.99, 0.06, 0.03, 0.02, 0.01 × 2, 0.00 and minority 0.02 × 2, 0.01 × 3, 0.00 × 2; Ce2, majority 0.99, 0.04, 0.03, 0.02, 0.01, 0.00 × 2 and minority 0.02, 0.01 × 3, 0.00 × 3.", "The crystal comes out as a metal with its U, which suits insulators: a U favours moments, and an order of charges or orbitals that would open a gap can be missed."]}, "run_times": {"relaxation_and_ground_state": ["The learned potential PET-MAD, first guess at the structure, which DFT may not use (22 atoms): 12 s on 4 vCPUs (Intel Xeon).", "r²SCAN+U single point, 3 runs (22 atoms): from 4.5 min (24 k-points, light settings) to 7.3 min (12 k-points, spin-polarised) on 4 vCPUs, summing to 17 min.", "r²SCAN+U single point, 54 runs (spin-polarised, light settings): from 99 s (44 atoms, 4 k-points) to 55 min (44 atoms, 12 k-points) on 16 vCPUs, summing to 9.2 h.", "r²SCAN+U search for the lowest filling of the orbitals, 2 runs (spin-polarised, light settings): 7.8 min (44 atoms, 2 k-points) and 15 min (22 atoms, 4 k-points) on 4 vCPUs.", "r²SCAN+U relaxation, 3 runs (22 atoms, spin-polarised): from 19 min (108 k-points, 2 steps) to 51 min (108 k-points, 4 steps) on 16 vCPUs (Intel Xeon), summing to 2.0 h.", "r²SCAN+U relaxation, 2 runs (spin-polarised): 19 min (22 atoms, 108 k-points, 2 steps) and 91 min (44 atoms, 54 k-points, 5 steps) on 32 vCPUs (Intel Xeon).", "r²SCAN+U single point, with its SCF unconverged, 4 runs (22 atoms, 24 k-points, spin-polarised, light settings): 7.4 to 10 min each on 16 vCPUs (Intel Xeon), summing to 35 min.", "r²SCAN+U relaxation, with its SCF unconverged (44 atoms, 54 k-points, spin-polarised): 14 min on 32 vCPUs (Intel Xeon).", "r²SCAN+U relaxation, with its SCF unconverged (22 atoms, 108 k-points, spin-polarised): 19 min on 16 vCPUs (Intel Xeon).", "r²SCAN+U single point with band energies (44 atoms, 54 k-points, bands at 46 k-points, spin-polarised): 51 min on 16 vCPUs (Intel Xeon).", "Together these used 275 vCPU-hours."]}}